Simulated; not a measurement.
{"material": "amorphous Sb₅₁Ge₁₁Te₃₈", "family": "selector and phase-change alloys", "design": {"base": "Sb", "second": "Ge", "second_percent": 11, "third": "Te", "third_percent": 38, "fourth": null, "fourth_percent": 0}, "nominal_atomic_percent": {"Ge": 11.0, "Sb": 51.0, "Te": 38.0}, "method": "One cell of this glass, which learned potentials quenched from the melt and DFT then relaxed. One cell's values scatter about the glass's. The melts were cooled under a load, which was chosen to bring six trial glasses near their measured densities. So fast a quench leaves more disorder than a real glass has, and the composition may really crystallise or unmix. VASP then calculated the cells in r²SCAN+rVV10 at one k-point, without spin. A cell counts as relaxed if no force is over 0.15 eV/Å. A learned potential proposes how the ions follow a strain or a field, and directions in which it slides are pinned. That can leave one cell's modulus a fifth too high. The moduli are Voigt's averages, an upper bound. Neighbours are counted within 0.4 Å of the sum of their covalent radii but not across four-membered rings, and their means are over the atoms. The mean bond length averages each kind of bond's median. The formation energy is from the elements' crystals and molecules, whose runs had their own cutoff and k-meshes, with no correction. The electrons' responses are plain r²SCAN's. The spectrum is of independent electrons on a finer mesh, with the empty bands raised by HSE06's shift. Tauc's line is fitted where α is 100,000 to 400,000 per cm. The index is at 1550 nm, from that spectrum alone. The index leaves out the defects' absorption, below the Tauc gap or under 0.25 eV in r²SCAN. A nearly gapless cell's index can be a fifth from the others'.", "check_against_measurements": {"summary": "Against measurements on chalcogenide films and glasses, this method's mean error, and its root-mean-square error in a change, were: density 3% low and 4% (32 cases, and 1 with no value); Young's modulus 14% low and 20% (32 cases); index 7% high and 11% (18 cases); dielectric constant κ 4% high and 24% (8 cases, and 2 with no value); Tauc gap 22% low and 29% (27 cases). Over amorphous materials of all sorts, they were 1% high and 2% for 50 bond lengths, and 1% high and 13% for 53 coordination numbers. Between like materials the Tauc gap did no better than predicting no change. There were too few cases to judge dielectric constant κ. No formation energy or thermal conductivity was compared.", "properties": {"density": {"bar": "met", "least_change_taken_as_resolved": "10%"}, "Young's modulus": {"bar": "missed, with an error in a change of 20%, against a bar of 13% and 44% for predicting no change", "least_change_taken_as_resolved": "22%"}, "refractive index": {"bar": "missed, with an error in a change of 11%, against a bar of 3.5% and 22% for predicting no change", "least_change_taken_as_resolved": "13%"}, "mean bond length": {"bar": "missed, with an error in a change of 2.7% among films, against a bar of 2% and 22% for predicting no change", "least_change_taken_as_resolved": "4%"}, "mean coordination number": {"bar": "missed, with an error in a change of 13% (15% among films), against a bar of 10% and 69% for predicting no change", "least_change_taken_as_resolved": "17%"}}, "failed": {"Tauc gap, between like materials": "an error in a change of 29%, against a bar of 9% and 24% for predicting no change"}}, "atoms_in_the_cell": {"Ge": 11, "Sb": 50, "Te": 37}, "density_g_per_cm3": 5.848, "youngs_modulus_gpa": 24.142, "mean_coordination": 2.816, "mean_bond_length_angstrom": 2.843, "formation_energy_ev_per_atom": 0.065, "refractive_index": 5.7, "tauc_gap_ev": 0.358, "bulk_modulus_gpa": 18.372, "shear_modulus_gpa": 9.423, "hse06_gap_between_levels_at_gamma_ev": 0.591, "failures": ["It gave no response to a field. The electrons didn't reach self-consistency."], "structure_from_the_learned_potential": {"cubic_cell_side_angstrom": 14.62, "positions_angstrom": {"Ge": [[10.938, 14.189, 11.888], [6.713, 4.438, 13.346], [2.706, 4.837, 9.943], [2.775, 11.334, 10.882], [6.677, 12.233, 13.191], [5.201, 7.199, 1.646], [14.466, 0.791, 3.326], [1.081, 12.345, 4.916], [13.112, 7.256, 13.799], [6.393, 3.581, 9.353], [6.74, 10.415, 10.313]], "Sb": [[8.46, 0.149, 1.456], [12.172, 7.572, 1.685], [7.361, 12.993, 10.668], [10.785, 10.707, 13.579], [0.801, 9.587, 5.163], [7.804, 13.507, 4.243], [13.922, 1.518, 12.71], [8.874, 4.193, 5.47], [9.301, 7.276, 0.746], [11.96, 10.461, 1.638], [11.461, 8.088, 6.735], [0.658, 4.266, 11.613], [0.105, 12.276, 10.898], [13.425, 11.496, 8.34], [9.868, 3.16, 10.83], [10.14, 11.933, 10.708], [2.234, 5.239, 7.32], [9.449, 1.424, 13.232], [0.445, 11.036, 0.117], [2.282, 2.271, 4.42], [4.496, 10.514, 8.943], [0.894, 6.086, 13.829], [6.223, 4.579, 6.833], [2.54, 14.439, 12.571], [3.804, 2.83, 6.783], [5.805, 1.169, 1.144], [3.545, 9.224, 2.315], [5.004, 11.188, 5.842], [14.144, 4.425, 1.212], [5.311, 5.582, 3.772], [3.356, 2.578, 12.889], [6.119, 1.826, 12.993], [3.995, 2.542, 10.033], [3.086, 10.412, 13.43], [7.269, 12.543, 7.065], [10.733, 1.877, 2.992], [7.27, 8.436, 5.36], [12.323, 9.02, 9.382], [4.304, 7.776, 8.116], [12.179, 2.44, 6.809], [9.319, 8.275, 12.651], [8.89, 4.449, 0.245], [7.114, 7.19, 7.916], [0.048, 7.385, 8.813], [13.23, 4.997, 9.76], [9.048, 10.308, 6.811], [3.961, 0.024, 3.759], [3.395, 3.926, 2.355], [11.556, 12.97, 4.993], [8.846, 9.079, 9.457]], "Te": [[0.768, 8.617, 1.612], [3.167, 13.404, 6.246], [1.426, 13.152, 2.415], [11.757, 2.554, 14.409], [9.282, 6.734, 4.299], [0.225, 3.274, 8.028], [0.805, 0.226, 10.099], [9.721, 10.8, 3.396], [12.853, 3.407, 4.231], [8.455, 12.1, 0.494], [14.056, 14.164, 6.045], [11.328, 6.164, 12.233], [12.057, 1.356, 10.25], [0.849, 1.957, 0.795], [1.402, 10.201, 7.804], [12.103, 14.082, 2.335], [1.265, 5.611, 3.128], [1.648, 8.403, 11.59], [13.512, 9.599, 12.611], [9.883, 0.905, 5.574], [5.724, 11.811, 3.155], [4.594, 5.846, 14.1], [10.639, 13.006, 8.117], [6.227, 1.11, 5.154], [12.931, 13.474, 13.402], [4.115, 6.952, 10.858], [12.647, 10.148, 4.977], [4.526, 13.052, 14.505], [8.122, 1.634, 9.265], [3.58, 7.754, 4.772], [4.248, 13.602, 10.482], [6.366, 9.605, 12.815], [7.368, 5.472, 10.981], [7.301, 3.474, 2.39], [10.564, 4.715, 7.722], [13.904, 6.739, 6.104], [7.166, 8.9, 1.697]]}}, "structure_relaxed_by_dft": {"cubic_cell_side_angstrom": 14.882, "positions_angstrom": {"Ge": [[10.867, 14.482, 12.021], [6.829, 4.597, 13.756], [2.557, 4.54, 10.062], [2.845, 11.497, 11.163], [6.64, 13.167, 13.18], [5.51, 7.388, 1.806], [14.87, 0.801, 3.177], [1.168, 12.75, 5.031], [13.249, 7.297, 14.116], [6.407, 3.515, 9.656], [6.902, 10.676, 10.595]], "Sb": [[8.446, 0.293, 1.621], [12.177, 7.725, 1.738], [7.512, 13.226, 10.07], [10.909, 10.636, 13.681], [1.139, 10.022, 5.121], [8.027, 13.709, 4.102], [13.985, 1.359, 12.712], [8.704, 4.234, 6.117], [9.397, 7.355, 0.865], [11.974, 10.592, 1.493], [11.896, 8.372, 6.434], [0.468, 4.263, 11.828], [0.21, 12.319, 10.971], [14.012, 11.663, 8.29], [10.142, 3.276, 10.982], [10.175, 12.296, 10.527], [1.956, 4.907, 7.433], [9.594, 1.635, 13.343], [0.296, 11.111, 0.115], [2.518, 2.287, 4.355], [4.612, 10.542, 9.291], [0.857, 6.139, 14.029], [5.993, 4.738, 7.247], [2.595, 14.634, 13.108], [3.767, 2.702, 6.905], [5.734, 1.184, 1.254], [3.619, 9.297, 2.347], [5.284, 11.362, 6.212], [14.382, 4.384, 1.204], [5.403, 5.596, 3.824], [3.371, 2.554, 13.075], [6.167, 1.994, 13.416], [4.02, 2.272, 10.235], [2.889, 10.349, 13.623], [7.671, 12.783, 7.171], [10.962, 1.909, 2.976], [7.324, 8.63, 5.872], [12.617, 9.22, 9.156], [4.376, 7.81, 8.493], [12.104, 3.029, 6.875], [9.328, 8.285, 13.039], [9.002, 4.495, 0.465], [7.222, 7.26, 8.376], [0.067, 7.479, 8.912], [13.364, 5.188, 9.985], [9.319, 10.383, 7.094], [4.197, 14.823, 3.951], [3.527, 4.009, 2.262], [11.934, 13.299, 4.959], [8.954, 9.193, 9.723]], "Te": [[0.841, 8.659, 1.495], [3.343, 13.613, 6.442], [1.459, 13.437, 2.492], [11.962, 2.518, 14.557], [8.776, 6.579, 4.519], [14.683, 3.2, 8.305], [0.935, 0.063, 10.411], [9.974, 11.255, 3.495], [12.962, 3.635, 4.245], [8.992, 13.072, 14.783], [14.456, 14.584, 6.09], [11.4, 6.331, 12.501], [12.213, 1.273, 10.339], [0.77, 1.922, 0.703], [1.676, 10.204, 7.807], [12.477, 14.417, 2.317], [1.328, 5.57, 3.054], [1.557, 8.489, 11.978], [13.612, 9.666, 12.89], [10.138, 0.763, 5.475], [5.83, 11.824, 3.399], [5.075, 6.514, 14.266], [11.492, 13.343, 8.326], [6.439, 0.998, 5.31], [12.87, 13.654, 13.481], [4.185, 6.393, 10.896], [13.208, 10.466, 4.797], [4.66, 13.54, 0.198], [8.428, 1.833, 9.221], [3.596, 7.909, 4.787], [4.341, 13.69, 11.118], [6.586, 10.411, 13.177], [7.616, 5.272, 11.296], [7.505, 3.592, 2.678], [10.705, 5.387, 7.842], [14.331, 6.886, 6.208], [7.532, 9.138, 2.089]]}}, "run_times": ["melt and quench on a learned NEP in LAMMPS, and an anneal on PET-MAD-S 1.6, 6 runs (98 to 102 atoms): 684 to 1,430 s each on 4 vCPUs (AMD EPYC, Intel Xeon).", "r²SCAN+rVV10 relaxation in VASP, 6 runs (98 to 102 atoms): 721 to 1,728 s each on 16 vCPUs (AMD EPYC, Intel Xeon).", "a step, with no result, 4 runs: 133 to 11,882 s each on 16 vCPUs (AMD EPYC, Intel Xeon).", "r²SCAN+rVV10 elastic constants in VASP, 6 runs (98 to 102 atoms): 1,495 to 2,870 s each on 16 vCPUs (AMD EPYC, Intel Xeon).", "HSE06 levels in VASP, 4 runs (98 to 102 atoms): 164 to 251 s each on 16 vCPUs (AMD EPYC, Intel Xeon).", "r²SCAN optical spectrum in VASP, 4 runs (98 to 102 atoms): 452 to 679 s each on 16 vCPUs (AMD EPYC, Intel Xeon)."]}